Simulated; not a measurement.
{"formula": "RbCoF3", "space_group": "Pm-3m", "property": "permittivity and refractive index", "units": {}, "notes": ["The starting structure is a calculated one from the Materials Cloud three-dimensional crystals database, as copied in the data set Massive Atomic Diversity, with 5 atoms in the primitive cell.", "The ground states with a U are in r²SCAN+U (U = 2.3 eV on Co) and PBE+U (U = 3.32 eV on Co).", "Each ground state has the lowest of a few collinear magnetic orders, which needn't be the real crystal's.", "A method without structure_from relaxed the crystal itself. Its time sums all of its runs on this crystal, with any search of magnetic orders. A method with structure_from starts from that ground state, whose runs its time leaves out, and so does one with relaxed_again_from, which then relaxes the crystal by its own method. Runs on elements and free atoms, which many crystals share, are mostly left out too. Machines differ, so like runs' times can differ severalfold. K-points are counted before symmetry."], "notes_on_several_methods": [{"methods": ["r²SCAN+U, with HSE06's ε∞ in our DFT code, on the structure from r²SCAN+U", "HSE06", "r²SCAN+U with independent particles and HSE06's gap", "r²SCAN+U with independent particles and HSE06's gap, at 589 nm", "r²SCAN+U with independent particles and HSE06's gap, at long wavelengths"], "note": "Those differ slightly, which adds to the error of any difference between the runs, and can by itself fail a check."}], "calculated": {"GGAs": [{"method": "BLYP", "program": "our DFT code", "structure_from": "BLYP", "calculation": "the dielectric response", "magnetic_order_of_its_ground_state": "antiferromagnetic, undecided", "qualified_as": {"refractive index": "of the electrons alone, at long wavelengths", "birefringence": "of the electrons alone, at long wavelengths; in size"}, "caution": "Some of these results are doubtful; see the notes after them.", "values": {"static permittivity": 8.79, "electronic permittivity": 3.04, "refractive index": 1.74, "birefringence": 0.0}, "vCPU_hours": 1.3, "longest_run": "Our DFT code, BLYP DFPT Γ-point phonons, permittivity and Born charges with their ground state (10 atoms, 320 k-points, 384-point k-mesh for the field's response in a reduced basis, spin-polarised): 5.0 min on 16 vCPUs (AMD EPYC)", "notes_on_the_results": {"notes": ["In BLYP, whose gaps are usually too narrow, the least direct gap is only 0.78 eV, so the index and the figures that follow from it may be too large."]}}, {"method": "PBE", "program": "our DFT code", "structure_from": "PBE", "calculation": "the dielectric response", "magnetic_order_of_its_ground_state": "antiferromagnetic", "qualified_as": {"refractive index": "of the electrons alone, at long wavelengths", "birefringence": "of the electrons alone, at long wavelengths; in size"}, "caution": "Some of these results are doubtful; see the notes after them.", "values": {"static permittivity": 8.39, "electronic permittivity": 3.09, "refractive index": 1.76, "birefringence": 0.0}, "vCPU_hours": 1.8, "longest_run": "Our DFT code, PBE DFPT Γ-point phonons, permittivity and Born charges with their ground state (10 atoms, 320 k-points, 384-point k-mesh for the field's response in a reduced basis, spin-polarised): 6.8 min on 16 vCPUs (Intel Xeon)", "notes_on_the_results": {"notes": ["In PBE, whose gaps are usually too narrow, the least direct gap is only 0.74 eV, so the index and the figures that follow from it may be too large."]}}, {"method": "PBEsol", "program": "our DFT code", "structure_from": "PBEsol", "calculation": "the dielectric response", "magnetic_order_of_its_ground_state": "antiferromagnetic", "qualified_as": {"refractive index": "of the electrons alone, at long wavelengths", "birefringence": "of the electrons alone, at long wavelengths; in size"}, "caution": "Some of these results are doubtful; see the notes after them.", "values": {"static permittivity": 7.84, "electronic permittivity": 3.43, "refractive index": 1.85, "birefringence": 0.0}, "vCPU_hours": 0.7, "longest_run": "Our DFT code, PBEsol DFPT Γ-point phonons, permittivity and Born charges with their ground state (10 atoms, 7×7×7 k-mesh, 8×8×8 k-mesh for the field's response in a reduced basis, spin-polarised): 2.6 min on 16 vCPUs (AMD EPYC)", "notes_on_the_results": {"notes": ["In PBEsol, whose gaps are usually too narrow, the least direct gap is only 0.42 eV, so the index and the figures that follow from it may be too large."]}}, {"method": "PBEsol", "program": "our DFT code", "structure_from": "r²SCAN+U", "calculation": "the electrons' response", "magnetic_order_of_its_ground_state": "antiferromagnetic", "qualified_as": {"electronic permittivity": "on the structure from r²SCAN+U", "refractive index": "on the structure from r²SCAN+U, of the electrons alone, at long wavelengths", "birefringence": "on the structure from r²SCAN+U, of the electrons alone, at long wavelengths; in size"}, "values": {"electronic permittivity": 3.36, "refractive index": 1.83, "birefringence": 0.0}, "vCPU_hours": 0.2, "longest_run": "Our DFT code, PBEsol DFPT permittivity and Born charges with their ground state (10 atoms, 4×4×4 k-mesh, 4×4×4 k-mesh for the field's response in a reduced basis, spin-polarised): 2.8 min on 4 vCPUs (Intel Xeon)"}, {"method": "revPBE", "program": "our DFT code", "structure_from": "revPBE", "calculation": "the dielectric response", "magnetic_order_of_its_ground_state": "antiferromagnetic, undecided", "qualified_as": {"refractive index": "of the electrons alone, at long wavelengths", "birefringence": "of the electrons alone, at long wavelengths; in size"}, "caution": "Some of these results are doubtful; see the notes after them.", "values": {"static permittivity": 9.66, "electronic permittivity": 2.93, "refractive index": 1.71, "birefringence": 0.0}, "vCPU_hours": 0.53, "longest_run": "Our DFT code, revPBE DFPT Γ-point phonons, permittivity and Born charges with their ground state (10 atoms, 196 k-points, 256-point k-mesh for the field's response in a reduced basis, spin-polarised): 2.0 min on 16 vCPUs (AMD EPYC)", "notes_on_the_results": {"notes": ["In revPBE, whose gaps are usually too narrow, the least direct gap is only 0.88 eV, so the index and the figures that follow from it may be too large."]}}, {"method": "RPBE", "program": "our DFT code", "structure_from": "RPBE", "calculation": "the dielectric response", "magnetic_order_of_its_ground_state": "antiferromagnetic, undecided", "qualified_as": {"refractive index": "of the electrons alone, at long wavelengths", "birefringence": "of the electrons alone, at long wavelengths; in size"}, "caution": "Some of these results are doubtful; see the notes after them.", "values": {"static permittivity": 10.2, "electronic permittivity": 2.89, "refractive index": 1.7, "birefringence": 0.0}, "vCPU_hours": 0.42, "longest_run": "Our DFT code, RPBE DFPT Γ-point phonons, permittivity and Born charges with their ground state (10 atoms, 162 k-points, 648-point k-mesh for the field's response in a reduced basis, spin-polarised): 94 s on 16 vCPUs (AMD EPYC)", "notes_on_the_results": {"notes": ["In RPBE, whose gaps are usually too narrow, the least direct gap is only 0.93 eV, so the index and the figures that follow from it may be too large."]}}], "GGAs with dispersion forces": [{"method": "PBE+D3", "program": "our DFT code", "structure_from": "PBE+D3", "calculation": "the dielectric response", "magnetic_order_of_its_ground_state": "antiferromagnetic", "qualified_as": {"refractive index": "of the electrons alone, at long wavelengths", "birefringence": "of the electrons alone, at long wavelengths; in size"}, "caution": "Some of these results are doubtful; see the notes after them.", "values": {"static permittivity": 7.89, "electronic permittivity": 3.13, "refractive index": 1.77, "birefringence": 0.0}, "vCPU_hours": 1.4, "longest_run": "Our DFT code, PBE+D3 DFPT Γ-point phonons, permittivity and Born charges with their ground state (10 atoms, 320 k-points, 384-point k-mesh for the field's response in a reduced basis, spin-polarised): 5.3 min on 16 vCPUs (Intel Xeon)", "notes_on_the_results": {"notes": ["In PBE+D3, whose gaps are usually too narrow, the least direct gap is only 0.72 eV, so the index and the figures that follow from it may be too large."]}}], "meta-GGAs": [{"method": "r²SCAN+D3, with PBEsol+U's ε∞", "program": "our DFT code", "structure_from": "r²SCAN+D3", "calculation": "the dielectric response", "magnetic_order_of_its_ground_state": "antiferromagnetic, undecided", "values": {"static permittivity": 6.39}, "vCPU_hours": 2.6, "longest_run": "Our DFT code, r²SCAN+D3 finite-difference Γ-point phonons with their ground state (10 atoms, 5×5×5 k-mesh, spin-polarised): 4.3 min on 16 vCPUs (Intel Xeon)", "time_is_shared_with": ["PBEsol+U"]}, {"method": "r²SCAN+D4, with PBEsol+U's ε∞", "program": "our DFT code", "structure_from": "r²SCAN+D4", "calculation": "the dielectric response", "magnetic_order_of_its_ground_state": "antiferromagnetic, undecided", "values": {"static permittivity": 6.45}, "vCPU_hours": 2.1, "longest_run": "Our DFT code, r²SCAN+D4 finite-difference Γ-point phonons with their ground state (10 atoms, 5×5×5 k-mesh, spin-polarised): 4.2 min on 16 vCPUs (Intel Xeon)", "time_is_shared_with": ["PBEsol+U"]}, {"method": "r²SCAN+rVV10, with PBEsol+U's ε∞", "program": "our DFT code", "structure_from": "r²SCAN+rVV10", "calculation": "the dielectric response", "magnetic_order_of_its_ground_state": "antiferromagnetic", "values": {"static permittivity": 6.29}, "vCPU_hours": 2.7, "longest_run": "Our DFT code, r²SCAN+rVV10 finite-difference Γ-point phonons with their ground state (10 atoms, 5×5×5 k-mesh, spin-polarised): 4.2 min on 16 vCPUs (AMD EPYC)", "time_is_shared_with": ["PBEsol+U"]}, {"method": "r²SCAN, with PBEsol+U's ε∞", "program": "our DFT code", "structure_from": "r²SCAN", "calculation": "the dielectric response", "magnetic_order_of_its_ground_state": "antiferromagnetic, undecided", "values": {"static permittivity": 6.53}, "vCPU_hours": 1.9, "longest_run": "Our DFT code, r²SCAN finite-difference Γ-point phonons with their ground state (10 atoms, 5×5×5 k-mesh, spin-polarised): 2.4 min on 16 vCPUs (AMD EPYC)", "time_is_shared_with": ["PBEsol+U"]}], "functionals with a Hubbard U": [{"method": "PBE+U", "program": "our DFT code", "structure_from": "PBE+U", "calculation": "the dielectric response", "magnetic_order_of_its_ground_state": "antiferromagnetic", "qualified_as": {"refractive index": "of the electrons alone, at long wavelengths", "birefringence": "of the electrons alone, at long wavelengths; in size"}, "values": {"static permittivity": 7.73, "electronic permittivity": 2.56, "refractive index": 1.6, "birefringence": 0.0}, "vCPU_hours": 0.36, "longest_run": "Our DFT code, PBE+U DFPT Γ-point phonons, permittivity and Born charges with their ground state (10 atoms, 4×4×4 k-mesh, spin-polarised): 80 s on 16 vCPUs (Intel Xeon)"}, {"method": "PBEsol+U", "program": "our DFT code", "structure_from": "r²SCAN", "calculation": "the dielectric response", "magnetic_order_of_its_ground_state": "antiferromagnetic, undecided", "qualified_as": {"electronic permittivity": "on the structure from r²SCAN", "refractive index": "on the structure from r²SCAN, of the electrons alone, at long wavelengths", "birefringence": "on the structure from r²SCAN, of the electrons alone, at long wavelengths; in size"}, "values": {"electronic permittivity": 2.68, "refractive index": 1.64, "birefringence": 0.0}, "vCPU_hours": 1.9, "longest_run": "Our DFT code, r²SCAN finite-difference Γ-point phonons with their ground state (10 atoms, 5×5×5 k-mesh, spin-polarised): 2.4 min on 16 vCPUs (AMD EPYC)", "time_is_shared_with": ["r²SCAN, with PBEsol+U's ε∞"]}, {"method": "PBEsol+U", "program": "our DFT code", "structure_from": "r²SCAN+rVV10", "calculation": "the dielectric response", "magnetic_order_of_its_ground_state": "antiferromagnetic", "qualified_as": {"electronic permittivity": "on the structure from r²SCAN+rVV10", "refractive index": "on the structure from r²SCAN+rVV10, of the electrons alone, at long wavelengths", "birefringence": "on the structure from r²SCAN+rVV10, of the electrons alone, at long wavelengths; in size"}, "values": {"electronic permittivity": 2.7, "refractive index": 1.64, "birefringence": 0.0}, "vCPU_hours": 2.7, "longest_run": "Our DFT code, r²SCAN+rVV10 finite-difference Γ-point phonons with their ground state (10 atoms, 5×5×5 k-mesh, spin-polarised): 4.2 min on 16 vCPUs (AMD EPYC)", "time_is_shared_with": ["r²SCAN+rVV10, with PBEsol+U's ε∞"]}, {"method": "PBEsol+U", "program": "our DFT code", "structure_from": "r²SCAN+D3", "calculation": "the dielectric response", "magnetic_order_of_its_ground_state": "antiferromagnetic, undecided", "qualified_as": {"electronic permittivity": "on the structure from r²SCAN+D3", "refractive index": "on the structure from r²SCAN+D3, of the electrons alone, at long wavelengths", "birefringence": "on the structure from r²SCAN+D3, of the electrons alone, at long wavelengths; in size"}, "values": {"electronic permittivity": 2.69, "refractive index": 1.64, "birefringence": 0.0}, "vCPU_hours": 2.6, "longest_run": "Our DFT code, r²SCAN+D3 finite-difference Γ-point phonons with their ground state (10 atoms, 5×5×5 k-mesh, spin-polarised): 4.3 min on 16 vCPUs (Intel Xeon)", "time_is_shared_with": ["r²SCAN+D3, with PBEsol+U's ε∞"]}, {"method": "PBEsol+U", "program": "our DFT code", "structure_from": "r²SCAN+D4", "calculation": "the dielectric response", "magnetic_order_of_its_ground_state": "antiferromagnetic, undecided", "qualified_as": {"electronic permittivity": "on the structure from r²SCAN+D4", "refractive index": "on the structure from r²SCAN+D4, of the electrons alone, at long wavelengths", "birefringence": "on the structure from r²SCAN+D4, of the electrons alone, at long wavelengths; in size"}, "values": {"electronic permittivity": 2.69, "refractive index": 1.64, "birefringence": 0.0}, "vCPU_hours": 2.1, "longest_run": "Our DFT code, r²SCAN+D4 finite-difference Γ-point phonons with their ground state (10 atoms, 5×5×5 k-mesh, spin-polarised): 4.2 min on 16 vCPUs (Intel Xeon)", "time_is_shared_with": ["r²SCAN+D4, with PBEsol+U's ε∞"]}, {"method": "r²SCAN+U with independent particles and r²SCAN+U's gap", "program": "our DFT code", "structure_from": "r²SCAN+U", "calculation": "an absorption spectrum", "magnetic_order_of_its_ground_state": "antiferromagnetic", "values": {"electronic permittivity": 2.48}, "vCPU_hours": 0.88, "longest_run": "Our DFT code, r²SCAN+U single point with independent-particle optics (10 atoms, 7×7×7 k-mesh, 41 empty bands, spin-polarised): 13 min on 4 vCPUs (Intel Xeon)", "time_is_shared_with": ["r²SCAN+U with independent particles and r²SCAN+U's gap, at 589 nm", "r²SCAN+U with independent particles and r²SCAN+U's gap, at long wavelengths"]}, {"method": "r²SCAN+U with independent particles and r²SCAN+U's gap, at 589 nm", "program": "our DFT code", "structure_from": "r²SCAN+U", "calculation": "an absorption spectrum", "magnetic_order_of_its_ground_state": "antiferromagnetic", "qualified_as": {"birefringence": "in size"}, "values": {"refractive index": 1.59, "birefringence": 0.000904}, "vCPU_hours": 0.88, "longest_run": "Our DFT code, r²SCAN+U single point with independent-particle optics (10 atoms, 7×7×7 k-mesh, 41 empty bands, spin-polarised): 13 min on 4 vCPUs (Intel Xeon)", "time_is_shared_with": ["r²SCAN+U with independent particles and r²SCAN+U's gap", "r²SCAN+U with independent particles and r²SCAN+U's gap, at long wavelengths"]}, {"method": "r²SCAN+U with independent particles and r²SCAN+U's gap, at long wavelengths", "program": "our DFT code", "structure_from": "r²SCAN+U", "calculation": "an absorption spectrum", "magnetic_order_of_its_ground_state": "antiferromagnetic", "qualified_as": {"birefringence": "in size"}, "values": {"refractive index": 1.58, "birefringence": 0.00109}, "vCPU_hours": 0.88, "longest_run": "Our DFT code, r²SCAN+U single point with independent-particle optics (10 atoms, 7×7×7 k-mesh, 41 empty bands, spin-polarised): 13 min on 4 vCPUs (Intel Xeon)", "time_is_shared_with": ["r²SCAN+U with independent particles and r²SCAN+U's gap", "r²SCAN+U with independent particles and r²SCAN+U's gap, at 589 nm"]}, {"method": "r²SCAN+U, with HSE06's ε∞", "program": "VASP 6.6.1", "structure_from": "r²SCAN+U", "calculation": "the dielectric response", "magnetic_order_of_its_ground_state": "antiferromagnetic", "qualified_as": {"static permittivity": "with our DFT code's ε∞"}, "notes": ["The repeat took the electronic permittivity from our DFT code, so it doesn't test that."], "values": {"static permittivity": 6.09}}, {"method": "r²SCAN+U, with HSE06's ε∞", "program": "our DFT code", "structure_from": "r²SCAN+U", "calculation": "the dielectric response", "magnetic_order_of_its_ground_state": "antiferromagnetic", "values": {"static permittivity": 6.18}, "vCPU_hours": 1.7, "longest_run": "Our DFT code, r²SCAN+U finite-difference Γ-point phonons with their ground state (10 atoms, 4×4×4 k-mesh, spin-polarised): 3.7 min on 16 vCPUs (AMD EPYC)", "time_is_shared_with": ["HSE06"]}], "hybrid functionals": [{"method": "HSE06", "program": "our DFT code", "structure_from": "r²SCAN+U", "calculation": "the dielectric response", "magnetic_order_of_its_ground_state": "antiferromagnetic", "qualified_as": {"electronic permittivity": "on the structure from r²SCAN+U", "refractive index": "on the structure from r²SCAN+U, of the electrons alone, at long wavelengths", "birefringence": "on the structure from r²SCAN+U, of the electrons alone, at long wavelengths; in size"}, "values": {"electronic permittivity": 2.36, "refractive index": 1.54, "birefringence": 0.0}, "vCPU_hours": 0.38, "longest_run": "Our DFT code, HSE06 DFPT permittivity and Born charges with their ground state (10 atoms, 16 k-points, spin-polarised): 64 s on 16 vCPUs (Intel Xeon)", "time_is_shared_with": ["r²SCAN+U, with HSE06's ε∞"]}, {"method": "r²SCAN+U with independent particles and HSE06's gap", "program": "our DFT code", "structure_from": "r²SCAN+U", "calculation": "an absorption spectrum", "magnetic_order_of_its_ground_state": "antiferromagnetic", "values": {"electronic permittivity": 2.37}, "vCPU_hours": 1.7, "longest_run": "Our DFT code, HSE06 single point with band energies (10 atoms, 50 k-points, bands at 3 k-points, spin-polarised): 3.5 min on 16 vCPUs (AMD EPYC)", "time_is_shared_with": ["r²SCAN+U with independent particles and HSE06's gap, at 589 nm", "r²SCAN+U with independent particles and HSE06's gap, at long wavelengths"]}, {"method": "r²SCAN+U with independent particles and HSE06's gap, at 589 nm", "program": "our DFT code", "structure_from": "r²SCAN+U", "calculation": "an absorption spectrum", "magnetic_order_of_its_ground_state": "antiferromagnetic", "qualified_as": {"birefringence": "in size"}, "values": {"refractive index": 1.55, "birefringence": 0.00108}, "vCPU_hours": 1.7, "longest_run": "Our DFT code, HSE06 single point with band energies (10 atoms, 50 k-points, bands at 3 k-points, spin-polarised): 3.5 min on 16 vCPUs (AMD EPYC)", "time_is_shared_with": ["r²SCAN+U with independent particles and HSE06's gap", "r²SCAN+U with independent particles and HSE06's gap, at long wavelengths"]}, {"method": "r²SCAN+U with independent particles and HSE06's gap, at long wavelengths", "program": "our DFT code", "structure_from": "r²SCAN+U", "calculation": "an absorption spectrum", "magnetic_order_of_its_ground_state": "antiferromagnetic", "qualified_as": {"birefringence": "in size"}, "values": {"refractive index": 1.54, "birefringence": 0.00117}, "vCPU_hours": 1.7, "longest_run": "Our DFT code, HSE06 single point with band energies (10 atoms, 50 k-points, bands at 3 k-points, spin-polarised): 3.5 min on 16 vCPUs (AMD EPYC)", "time_is_shared_with": ["r²SCAN+U with independent particles and HSE06's gap", "r²SCAN+U with independent particles and HSE06's gap, at 589 nm"]}], "GW and the Bethe–Salpeter equation": [{"method": "r²SCAN+U with independent particles and G₀W₀'s gap", "program": "Our DFT code; VASP 6.6.1", "structure_from": "r²SCAN+U", "calculation": "an absorption spectrum", "magnetic_order_of_its_ground_state": "antiferromagnetic", "values": {"electronic permittivity": 2.31}}, {"method": "r²SCAN+U with independent particles and G₀W₀'s gap, at 589 nm", "program": "Our DFT code; VASP 6.6.1", "structure_from": "r²SCAN+U", "calculation": "an absorption spectrum", "magnetic_order_of_its_ground_state": "antiferromagnetic", "qualified_as": {"birefringence": "in size"}, "notes": ["A shift to G₀W₀'s gap, with no excitons to draw the absorption back down, tends to make the index and its dispersion too low, most where the gap is wide."], "values": {"refractive index": 1.53, "birefringence": 0.00112}}, {"method": "r²SCAN+U with independent particles and G₀W₀'s gap, at long wavelengths", "program": "Our DFT code; VASP 6.6.1", "structure_from": "r²SCAN+U", "calculation": "an absorption spectrum", "magnetic_order_of_its_ground_state": "antiferromagnetic", "qualified_as": {"birefringence": "in size"}, "notes": ["A shift to G₀W₀'s gap, with no excitons to draw the absorption back down, tends to make the index and its dispersion too low, most where the gap is wide."], "values": {"refractive index": 1.52, "birefringence": 0.00119}}]}, "without_a_value": [{"methods": ["the dielectric response, on HSE06 in our DFT code"], "why": "It ran, and gave no value of this that we count. Its report says: Permittivity: no result. This run in HSE06, on its own k-mesh, didn't regain the gap that the ground state's run has."}, {"methods": ["the dielectric response, on HSE06+D3 in our DFT code"], "why": "It gave no result. The electrons, or their response, did not reach self-consistency."}, {"methods": ["the dielectric response, on HSEsol in our DFT code"], "why": "It ran, and gave no value of this that we count. Its report says: Permittivity: no result. This run in HSEsol, on its own k-mesh, didn't regain the gap that the ground state's run has."}, {"methods": ["the dielectric response, on PBE0 in our DFT code"], "why": "It ran, and gave no value of this that we count. Its report says: Permittivity: no result. This run in PBE0, on its own k-mesh, didn't regain the gap that the ground state's run has."}, {"methods": ["the dielectric response, on B3LYP in our DFT code"], "why": "It ran, and gave no value of this that we count. Its report says: Permittivity: no result. This run in B3LYP, on its own k-mesh, didn't regain the gap that the ground state's run has."}, {"methods": ["the dielectric response, on r²SCANh in our DFT code"], "why": "It ran, and gave no value of this that we count. Its report says: A magnet's response isn't set up here in r²SCANh, and r²SCAN gave no gap of 0.3 eV or more."}, {"methods": ["the dielectric response, on r²SCAN0 in our DFT code"], "why": "It ran, and gave no value of this that we count. Its report says: A magnet's response isn't set up here in r²SCAN0, and r²SCAN gave no gap of 0.3 eV or more."}, {"methods": ["the dielectric response, on LDA in our DFT code"], "why": "Our set-up doesn't run it: A permittivity needs an insulator, and this crystal has no gap, or almost none. That goes by its ground state in LDA, and not by the real crystal."}, {"methods": ["the dielectric response, on revPBE+D3 in our DFT code"], "why": "It ran, and gave no value of this that we count. Its report says: Permittivity: no result. This run in revPBE+D3, on its own k-mesh, didn't regain the gap that the ground state's run has."}, {"methods": ["the electrons' response (functional: r2scan)"], "why": "Our set-up doesn't run it: The response to a field isn't set up here in r²SCAN for a magnet."}]}